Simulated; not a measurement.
{"reaction": "Si2Cl6 + NH3 → SiCl3(NH2) + SiHCl3", "what": "Exchange of SiCl3 in hexachlorodisilane (HCDS) with NH3, in the gas", "ligands": {"SiCl3": "trichlorosilyl", "NH2": "amido"}, "about": "Each species is calculated as one uncharged molecule in vacuum, in its lowest form found, whatever its form in a real solid, liquid or vapour. Molecules are chosen to fill series, and some have never been made.", "series": ["Exchange of X in SiCl3X with NH3, in the gas", "Exchange of SiCl3 in Si(SiCl3)Cl3 with a co-reactant, in the gas"], "method": {"program": "The DFT code, in Gaussian basis sets, with all electrons and scalar relativity (X2C).", "structures": "Shapes, conformers and spins were searched with the learned potential OrbMol-v2. The lowest few of each spin were then relaxed in PBE0-D3(BJ), which also gave the harmonic vibrations. That used x2c-TZVPPall on C and H, and the energies' basis on other atoms.", "energies": "Single points on those structures, each with a search for lower electronic states, in x2c-TZVPPall (quadruple zeta from K on) with added diffuse functions, and with no counterpoise correction. Open shells are unrestricted, and so is a singlet where that lowers it. Each species has the spin that is lowest in ωB97M-V, which is the main method. ωB97M(2) is a double hybrid.", "CCSD(T)": "On restricted Hartree–Fock orbitals, in x2c-TZVPPall, plus MP2's change on going to x2c-QZVPPall with added diffuse functions. Hf to Hg instead have cc-pwCVTZ-PP and cc-pwCVQZ-PP, with core potentials. The valence is correlated, with any shells just under it, and the rest is frozen. It isn't extrapolated to a complete basis.", "thermal_terms": "An ideal gas at 1 bar, of rigid rotors with PBE0-D3(BJ)'s unscaled harmonic vibrations. The entropy of modes under about 100 cm⁻¹ is damped by Grimme's formula. Only one conformer counts, so entropies and free energies of floppy molecules are rough. All the methods share these terms, and the spin–orbit shift.", "charges_and_bond_orders": "Intrinsic charges and spin populations come from the DFT code's own form of intrinsic atomic orbitals, and bond orders are Wiberg–Mayer indices in similar orbitals.", "spin_orbit_coupling": "Only degenerate radicals' first-order lowering is counted, from their PBE0 orbitals, or for a free atom from the DFT code's built-in PBE atom."}, "check_against_measurements": "This reaction counts as unchecked, as the check had too few cases like it. On 30 measured exchange enthalpies (nearly all the mean, per ligand, of replacing all of a centre's halides, methyls or hydrides with HF or water), ωB97M-V is off by a mean of 5 kJ/mol (11%), and passes the marks that were set beforehand.", "check_of_the_search": "Of 139 random reactions that were searched again, with 2.5 times the effort and other random starts, 0 of 263 species and 2 of 32 saddles came out over 4 kJ/mol lower. The largest fall in a barrier was 41 kJ/mol (13%). The reaction enthalpies moved by a mean of 0.1 kJ/mol (0.04%). That leaves out 1 whose repeat hadn't ended.", "products_less_reactants": {"enthalpy_at_298_K_kJ_per_mol": {"ωB97M-V": -78.9, "PBE0-D3(BJ)": -59.9, "r²SCAN-D4": -70.2, "ωB97M(2)": -78.1, "CCSD(T)": -76.3}, "agreement": "The 5 values agree on its sign. They span 19 kJ/mol, or 24% of ωB97M-V's.", "its_parts_kJ_per_mol": {"ωB97M-V electronic energy": -71.0, "spin–orbit shift": 0.0, "PBE0-D3(BJ) zero-point energy": -2.5, "heating to 298 K": -5.4}, "PBE0-D3(BJ)_entropy_at_298_K_J_per_mol_K": 35, "ωB97M-V_Gibbs_energy_at_1_bar_kJ_per_mol": {"298 K": -89, "500 K": -99, "700 K": -110}, "D3(BJ)_dispersion's_part_of_PBE0's_value_kJ_per_mol": 11.4}, "barrier": {"path": "One step, in the reactant's spin, in which one molecule of the co-reactant binds to the centre, and passes a hydrogen to the leaving ligand's donor atom. No other mechanism was searched, and one may be faster. Any complex of the two reactants isn't calculated here. Where a Lewis acid meets a base such as NH3 or H2O, the barrier from their complex can be higher by 100 kJ/mol or more.", "search": "It's the lowest found in 16 tries with the learned potential OrbMol-v2, refined in PBE0-D3(BJ). It was followed downhill to both sides in PBE0-D3(BJ) too.", "check_against_measurements": "This kind of step is unchecked, as the check had no such case. A check on 9 measured activation energies (of β-hydride elimination from alkyls of B, Al and Ga, and of the decay of SiH4, Si2H6 and GeH4) missed its marks, as only 5 gave a saddle in PBE0. With ωB97M-V added for such saddles, 9 of the same cases give one, and ωB97M-V is off by a mean of 10 kJ/mol (6.3%), and most on Si2H6, whose saddle lies under its products. Its changes between like molecules are 83% off, and too few are clear for a verdict.", "from_the_separate_reactants_to_the_saddle_without_tunnelling": {"enthalpy_at_298_K_kJ_per_mol": {"ωB97M-V": 123.6, "PBE0-D3(BJ)": 120.5, "r²SCAN-D4": 125.1, "ωB97M(2)": 131.8, "CCSD(T)": 138.3}, "agreement": "The 5 values agree on its sign. They span 18 kJ/mol, or 14% of ωB97M-V's.", "its_parts_kJ_per_mol": {"ωB97M-V electronic energy": 123.6, "spin–orbit shift": 0.0, "PBE0-D3(BJ) zero-point energy": 4.4, "heating to 298 K": -4.4}, "PBE0-D3(BJ)_entropy_at_298_K_J_per_mol_K": -132, "ωB97M-V_Gibbs_energy_at_1_bar_kJ_per_mol": {"298 K": 163, "500 K": 191, "700 K": 218}, "D3(BJ)_dispersion's_part_of_PBE0's_value_kJ_per_mol": -11.7}, "saddle_in_PBE0-D3(BJ)": {"imaginary_wavenumber_cm⁻¹": 252, "breaking": [{"bond": "N–H", "length_Å": 1.079, "order": 0.64}, {"bond": "Si–Si", "length_Å": 3.225, "order": 0.16}], "forming": [{"bond": "Si–H", "length_Å": 2.186, "order": 0.2}, {"bond": "Si–N", "length_Å": 1.845, "order": 0.6}], "moving_hydrogen's_intrinsic_charge_e": 0.29, "centre's_intrinsic_charge_e": 1.17, "atoms_Å": "Si 0.000 0.000 0.000; Cl -0.958 -2.262 -3.829; Si -1.047 -2.508 -1.737; Cl -0.734 -4.571 -1.458; Cl -3.084 -2.270 -1.307; Cl -1.058 0.908 -1.442; Cl -0.904 -1.036 1.462; Cl 1.002 1.514 0.957; N 1.461 -0.913 -0.659; H 0.889 -1.711 -1.107; H 1.974 -0.387 -1.364; H 2.106 -1.226 0.065"}}, "rates": {"method": "Transition-state theory for this one path, with no tunnelling or recrossing, for a free precursor molecule in 100 Pa of the co-reactant. It's capped where the step or its reverse would outrun the collisions of hard spheres 5 Å across. Where the two bind by over about 90 kJ/mol, most of the precursor can be held as their complex, and reacts more slowly than this. It's the forward rate alone, in the high-pressure limit, so a small molecule at a reactor's pressure can be far slower, and a surface far faster. The rates aren't checked against measurements, and an error of 10 kJ/mol changes one 8-fold at 300 °C. The methods share their entropies, whose error can be tenfold too, and isn't in the spread.", "200 °C": {"log10_of_the_rate_per_s": {"ωB97M-V": -10.6, "PBE0-D3(BJ)": -10.3, "r²SCAN-D4": -10.8, "ωB97M(2)": -11.5, "CCSD(T)": -12.3}, "spread_across_methods_in_powers_of_ten": 2.0, "in_ωB97M-V": {"set_by": "the saddle", "ΔH_kJ_per_mol": 123, "log10_of_the_prefactor_of_exp(−ΔH/RT)_per_s": 3.0}}, "300 °C": {"log10_of_the_rate_per_s": {"ωB97M-V": -8.2, "PBE0-D3(BJ)": -7.9, "r²SCAN-D4": -8.4, "ωB97M(2)": -9.0, "CCSD(T)": -9.6}, "spread_across_methods_in_powers_of_ten": 1.6, "in_ωB97M-V": {"set_by": "the saddle", "ΔH_kJ_per_mol": 124, "log10_of_the_prefactor_of_exp(−ΔH/RT)_per_s": 3.1}}, "400 °C": {"log10_of_the_rate_per_s": {"ωB97M-V": -6.5, "PBE0-D3(BJ)": -6.3, "r²SCAN-D4": -6.6, "ωB97M(2)": -7.1, "CCSD(T)": -7.6}, "spread_across_methods_in_powers_of_ten": 1.4, "in_ωB97M-V": {"set_by": "the saddle", "ΔH_kJ_per_mol": 124, "log10_of_the_prefactor_of_exp(−ΔH/RT)_per_s": 3.1}}}, "species": [{"species": "Si2Cl6", "name": "hexachlorodisilane (HCDS)", "formula": "Cl6Si2", "spin": "singlet", "starts_relaxed": {"by the learned potential": 16, "by DFT, until clearly higher": 3}, "in_PBE0-D3(BJ)": {"bonds_to_the_centre": [{"ligand": "SiCl3", "count": 1, "distances_Å": {"Si–Si": 2.329}, "bond_order": 0.79, "relaxed_force_constant_N_per_m": 182, "ligand's_intrinsic_charge_e": 0.0}, {"ligand": "Cl", "count": 3, "distances_Å": {"Si–Cl": 2.032}, "bond_order": 0.9, "relaxed_force_constant_N_per_m": 293, "ligand's_intrinsic_charge_e": -0.28}], "angles_degrees": {"Cl–Si–Cl": [110], "Cl–Si–Si": [109]}, "centre's_charge_e": {"intrinsic": 0.85, "Bader": 2.22}, "dipole_moment_D": 0.01, "highest_filled_level_eV": -8.73, "orbital_gap_eV": 7.58, "zero_point_energy_kJ_per_mol": 32.0, "entropy_at_298_K_J_per_mol_K": 446, "strongest_harmonic_infrared_bands_[cm⁻¹,km/mol]": [[171, 6], [239, 42], [462, 140], [611, 524]], "atoms_Å": "Si 0.000 0.000 0.000; Cl -0.511 -1.339 -3.262; Si -0.413 -1.884 -1.306; Cl 1.088 -3.229 -1.048; Cl -2.180 -2.715 -0.741; Cl -1.508 1.338 -0.259; Cl 0.100 -0.547 1.955; Cl 1.762 0.840 -0.565"}}, {"species": "NH3", "name": "ammonia", "formula": "H3N", "smiles": "N", "spin": "singlet"}, {"species": "SiCl3(NH2)", "name": "aminotrichlorosilane", "formula": "H2Cl3NSi", "spin": "singlet", "starts_relaxed": {"by the learned potential": 24, "by DFT, until clearly higher": 3}, "in_PBE0-D3(BJ)": {"bonds_to_the_centre": [{"ligand": "Cl", "count": 2, "distances_Å": {"Si–Cl": 2.032}, "bond_order": 0.89, "relaxed_force_constant_N_per_m": 296, "ligand's_intrinsic_charge_e": -0.31}, {"ligand": "Cl", "count": 1, "distances_Å": {"Si–Cl": 2.043}, "bond_order": 0.86, "relaxed_force_constant_N_per_m": 280, "ligand's_intrinsic_charge_e": -0.32}, {"ligand": "NH2", "count": 1, "distances_Å": {"Si–N": 1.683}, "bond_order": 0.9, "relaxed_force_constant_N_per_m": 444, "ligand's_intrinsic_charge_e": -0.32}], "angles_degrees": {"Cl–Si–Cl": [107, 111], "Cl–Si–N": [108, 115]}, "centre's_charge_e": {"intrinsic": 1.26, "Bader": 3.02}, "dipole_moment_D": 2.35, "highest_filled_level_eV": -8.4, "orbital_gap_eV": 7.85, "zero_point_energy_kJ_per_mol": 83.2, "entropy_at_298_K_J_per_mol_K": 359, "strongest_harmonic_infrared_bands_[cm⁻¹,km/mol]": [[344, 141], [592, 360], [848, 89], [922, 120], [1567, 72]], "atoms_Å": "Si 0.000 0.000 0.000; Cl -0.602 -1.323 -1.420; Cl 0.268 1.853 -0.788; Cl -1.519 0.146 1.359; N 1.474 -0.527 0.618; H 2.049 0.090 1.168; H 1.614 -1.496 0.852"}}, {"species": "SiHCl3", "name": "trichlorosilane", "formula": "HCl3Si", "smiles": "Cl[SiH](Cl)Cl", "spin": "singlet"}], "run_times": ["search over shapes, conformers and spins, with the learned potential OrbMol-v2, 4 runs (4 to 8 atoms): 11 to 44 s each on 4 vCPUs (AMD EPYC).", "PBE0-D3(BJ) relaxations and vibrations, in the DFT code (8 atoms): 213 s on 8 vCPUs (AMD EPYC).", "single points in four functionals, with PBE0's charges and bond orders, in the DFT code, 2 runs (8 to 12 atoms): 32 to 55 s each on 8 vCPUs (AMD EPYC).", "PBE0-D3(BJ) relaxations and vibrations, in the DFT code, 3 runs (4 to 7 atoms): 7 to 117 s each on 4 vCPUs (AMD EPYC).", "single points in four functionals, with PBE0's charges and bond orders, in the DFT code, 3 runs (4 to 7 atoms): 15 to 37 s each on 4 vCPUs (AMD EPYC).", "CCSD(T) in a triple-zeta basis, and MP2 in a quadruple-zeta one, in the DFT code, 2 runs (8 to 12 atoms): 58 to 197 s each on 16 vCPUs (AMD EPYC).", "CCSD(T) in a triple-zeta basis, and MP2 in a quadruple-zeta one, in the DFT code (4 atoms): 3 s on 4 vCPUs (AMD EPYC).", "CCSD(T) in a triple-zeta basis, and MP2 in a quadruple-zeta one, in the DFT code, 2 runs (5 to 7 atoms): 7 to 20 s each on 8 vCPUs (AMD EPYC).", "search for the saddle point, with the learned potential OrbMol-v2 (12 atoms): 111 s on 4 vCPUs (AMD EPYC).", "PBE0-D3(BJ) saddle search and vibrations, in the DFT code (12 atoms): 466 s on 8 vCPUs (AMD EPYC)."]}